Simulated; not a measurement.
{"formula": "CsNbB2O6", "space_group": "Pmn2_1", "property": "the band gap in LAK, TASK, mTASK or HLE17, semilocal stand-ins for a hybrid", "method": {"name": "a meta-GGA made for gaps, starting from the crystal as relaxed in r²SCAN", "program": "VASP 6.6.1", "settings": {"functional": "mTASK"}, "run_in": "mTASK", "in_general": "Each meta-GGA is self-consistent on the ground state's structure and magnetic order, without spin–orbit coupling. Against measured gaps, our mean signed errors for s–p semiconductors and for insulators over 4.5 eV were: TASK +0.1 and −0.5 eV, mTASK +0.4 and +0.5, LAK −0.2 and −2.4, HLE17 −0.3 and −1.7, and r²SCAN −0.6 and −2.5. All were low for oxides with empty d shells, and TASK averaged −0.7 in oxides and fluorides. VASP gives the levels, and our own scripts find the band edges. Any check in GPAW calls Libxc through a wrapper of our own for LAK and HLE17, and makes some of its PAW files afresh."}, "values": {"band_gap_in_mTASK_in_eV": 4.61, "excess_of_the_least_direct_gap_over_the_band_gap_in_mTASK_in_eV": 0.14}, "structure": {"cell": {"a": 7.579, "b": 3.996, "c": 9.766}, "sites": [["Cs", "2a", 0, 0.0305, 0], ["Nb", "2a", 0, 0.3859, 0.3897], ["B", "4b", 0.1632, 0.5111, 0.678], ["O", "2a", 0, 0.5346, 0.7439], ["O", "2a", 0, 0.937, 0.3889], ["O", "4b", 0.1765, 0.4408, 0.5429], ["O", "4b", 0.191, 0.4346, 0.2551]], "relaxed_in": "r²SCAN", "starting_structure": "a measured one from the Crystallography Open Database"}, "notes_on_the_results": {"notes": ["Band gap in mTASK, by VASP, on the structure that r²SCAN gave: 4.61 eV, indirect, from the zone-boundary point k = (0, 0.5, 0) to Γ. The least direct gap is 4.75 eV, at Γ. Here k is in the reciprocal axes of the conventional cell.", "Band gap in r²SCAN itself, by our DFT code in the ground state: 3.81 eV, indirect, from the zone-boundary point k = (0, 0.5, 0) to Γ."]}, "run_times": {"this_calculation": ["VASP, mTASK ground state and band-edge search (20 atoms, 36 k-points): 4.0 min on 16 vCPUs (AMD EPYC)."]}}